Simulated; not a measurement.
{"formula": "Ca2MgO3", "space_group": "Immm", "property": "Seebeck coefficient against doping and temperature", "of": {"carriers": "electrons"}, "method": {"name": "Boltzmann equation at a constant relaxation time, on HSE06's bands with spin–orbit coupling, as our own script fitted them to its levels and r²SCAN's", "program": "The DFT code and BoltzTraP2 26.3.1", "known_error": "In our only tests with gaps over 1 eV in r²SCAN, on three oxides and TiCoSb, whose gaps reach 2.2 eV, it fell short of all 14 measured coefficients, typically by a third."}, "notes": ["BoltzTraP2 interpolated the bands from 271 k-points that symmetry leaves distinct, and misses further points near the edges by about 1 meV.", "Each mass is that of one parabolic band with as many electrons and the same conductivity or Seebeck coefficient.", "The values without an axis are for grains of all orientations side by side.", "While one sign of carrier conducts, the coefficient depends on how the relaxation time changes with energy, and not on its length. The second set of values has scattering in proportion to the density of states, which in doped crystals missed measurements by more, nearly always falling short, and sometimes had the wrong sign.", "Doping only moves the Fermi level in the static crystal's bands, which is crude at 10²¹ per cm³. Phonon drag and polarons are left out, and whether the crystal can be so doped or so heated isn't calculated.", "The remaining notes are on the crystal's structure and ground state.", "The gap in r²SCAN is typically 20 to 30% too narrow, by our tests."], "structure": {"cell": {"a": 3.237, "b": 4.675, "c": 9.793}, "sites": [["Ca", "4i", 0, 0, 0.3343], ["Mg", "2a", 0, 0, 0], ["O", "2d", 0.5, 0, 0.5], ["O", "4j", 0.5, 0, 0.1514]], "relaxed_in": "r²SCAN", "starting_structure": "a calculated one from the Alexandria database"}, "values": {"net_doping_per_cm3": [1e+18, 1e+19, 1e+20, 1e+21], "seebeck_coefficient_microvolt_per_K": {"300 K": [-456, -267, -118, -45], "600 K": [-584, -389, -211, -85], "900 K": [-659, -462, -273, -117]}, "seebeck_coefficient_with_scattering_by_density_of_states_microvolt_per_K": {"300 K": [-352, -175, -60, -25], "600 K": [-481, -288, -124, -46], "900 K": [-557, -361, -181, -67]}, "seebeck_coefficient_by_axis_microvolt_per_K": {"a": {"300 K": [-464, -274, -119, -43], "600 K": [-584, -388, -208, -84], "900 K": [-657, -459, -270, -118]}, "b": {"300 K": [-442, -256, -120, -50], "600 K": [-588, -394, -221, -94], "900 K": [-672, -475, -287, -130]}, "c": {"300 K": [-458, -269, -117, -43], "600 K": [-581, -385, -206, -76], "900 K": [-650, -452, -263, -102]}}, "conductivity_over_relaxation_time_1e18_per_ohm_m_s": {"300 K": [0.06, 0.58, 5.4, 47], "600 K": [0.054, 0.53, 5.2, 46], "900 K": [0.05, 0.5, 4.9, 45]}, "conductivity_over_relaxation_time_by_axis_1e18_per_ohm_m_s": {"a": {"300 K": [0.072, 0.72, 6.9, 56], "600 K": [0.067, 0.67, 6.5, 55], "900 K": [0.062, 0.62, 6.1, 54]}, "b": {"300 K": [0.05, 0.48, 4.1, 43], "600 K": [0.043, 0.43, 4.1, 43], "900 K": [0.042, 0.42, 4.2, 43]}, "c": {"300 K": [0.057, 0.56, 5.2, 42], "600 K": [0.051, 0.51, 4.9, 41], "900 K": [0.047, 0.46, 4.5, 38]}}, "fermi_level_above_the_conduction_band_bottom_eV": {"300 K": [-0.06, 0.0, 0.1, 0.31], "600 K": [-0.2, -0.08, 0.06, 0.3], "900 K": [-0.36, -0.18, 0.01, 0.29]}, "conductivity_mass_in_electron_masses": {"300 K": [0.47, 0.48, 0.52, 0.6], "600 K": [0.52, 0.53, 0.55, 0.61], "900 K": [0.56, 0.56, 0.57, 0.63]}, "seebeck_mass_in_electron_masses": {"300 K": [0.75, 0.78, 0.95, 1.5], "600 K": [1.0, 1.0, 1.1, 1.5], "900 K": [1.2, 1.2, 1.3, 1.5]}, "highest_power_factor_over_relaxation_time_1e10_W_per_m_K2_s": {"300 K": 10, "600 K": 34, "900 K": 62}, "doping_at_that_power_factor_per_cm3": {"300 K": 5e+20, "600 K": 7e+20, "900 K": 9e+20}, "seebeck_coefficient_at_that_power_factor_microvolt_per_K": {"300 K": -65, "600 K": -103, "900 K": -126}, "with_a_coefficient_of_at_least_100_microvolt_per_K": {"highest_power_factor_over_relaxation_time_1e10_W_per_m_K2_s": {"300 K": 8.2}, "doping_at_that_power_factor_per_cm3": {"300 K": 2e+20}, "seebeck_coefficient_at_that_power_factor_microvolt_per_K": {"300 K": -101}}, "gap_of_these_bands_eV": 5.85}, "ground_state": {"method": "r²SCAN", "program": "dft", "energy_above_hull_meV_per_atom": 94, "magnetic_order": "none"}, "notes_on_the_results": {"notes": ["The bands are r²SCAN's, corrected by a fit to HSE06's own levels at 69 k-points. Near the edges the fit misses a point that is left out of it by about 3 meV, on average.", "The bands have a gap of 5.85 eV, against a gap of 4.75 eV in r²SCAN with spin–orbit coupling.", "Within 0.3 eV of their bottom, the conduction bands have minima at Γ (one valley), at the zone-boundary point k = (0, 0, 1) (one valley, 0.03 eV higher) and at the zone-boundary point k = (0.5, 0, 0.5) (2 valleys, 0.15 eV higher). Here k is in the reciprocal axes of the conventional cell. Valleys with a barrier of under 15 meV between them count as one.", "The highest power factor is sought among the dopings of 10¹⁷ to 10²¹ per cm³ that give the coefficient the carriers' own sign, and leave the Fermi level within 0.5 eV of the gap. At 300 K its coefficient is under 100 μV/K in size, so the carriers' own conduction of heat would leave a poor thermoelectric."]}, "run_times": {"this_property": ["r²SCAN+SOC single point with band energies, 2 runs (6 atoms, 128 k-points): 8 s (bands at 93 k-points) and 8 s (bands at 159 k-points) on 16 vCPUs (AMD EPYC).", "r²SCAN+SOC single point with band energies, 3 runs (6 atoms, 128 k-points): from 20 s (bands at 21 k-points) to 25 s (bands at 49 k-points) on 4 vCPUs (Intel Xeon), summing to 69 s.", "Gaussian-process model of a hybrid's correction to the bands, 3 runs: 2 to 3 s each on 4 vCPUs (AMD EPYC), summing to 7 s.", "HSE06+SOC single point with band energies, 2 runs (6 atoms, 72 k-points, light settings): 20 s (bands at 28 k-points) and 45 s (bands at 20 k-points) on 16 vCPUs.", "BoltzTraP2, band interpolation and Boltzmann transport (6 atoms, 8 bands, 271 irreducible k-points): 11 s on 4 vCPUs (AMD EPYC).", "BoltzTraP2, band interpolation and search for valleys (6 atoms, 8 bands, 271 irreducible k-points): 5 s on 4 vCPUs (AMD EPYC).", "Together these used 28 vCPU-minutes."]}}